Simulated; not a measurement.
{"formula": "Au7GaAl2", "space_group": "C2/c", "property": "electric field gradients and quadrupole couplings", "method": {"name": "r²SCAN", "program": "dft", "known_error": "These runs use's own PAW data, which differ from the ground state's."}, "notes": ["The gradients are for atoms at rest. Vzz is the tensor's principal value of largest size. A coupling is the size of eQVzz/h, for the isotope's tabulated quadrupole moment Q (Stone, IAEA, INDC(NDS)-0833, 2021). A site's number counts its element's sites in the structure's order.", "Spin–orbit coupling is left out, which can move the gradients at and beside Au. In our tests it moved some heavy elements' by next to nothing, and Bi's in Bi₂Se₃ by over half."], "caution": "Some of these results are doubtful; see the notes after them.", "values": {"sites": {"Au1": {"Vzz_1e21_V_per_m2": 18.4, "asymmetry": 0.69, "Vzz_axis": "at 90° to its shortest bond (to Ga)", "isotope": "197Au", "quadrupole_coupling_size_MHz": 244, "highest_NQR_line_MHz": 131}, "Au2": {"Vzz_1e21_V_per_m2": 17.9, "asymmetry": 0.7, "Vzz_axis": "at 42° to its shortest bond (to Al)", "isotope": "197Au", "quadrupole_coupling_size_MHz": 236, "highest_NQR_line_MHz": 127}, "Au3": {"Vzz_1e21_V_per_m2": 14.7, "asymmetry": 0.82, "Vzz_axis": "at 73° to its shortest bond (to Al)", "isotope": "197Au", "quadrupole_coupling_size_MHz": 194, "highest_NQR_line_MHz": 107}, "Au4": {"Vzz_1e21_V_per_m2": 18.8, "asymmetry": 1.0, "isotope": "197Au", "quadrupole_coupling_size_MHz": 249, "highest_NQR_line_MHz": 144}, "Ga": {"Vzz_1e21_V_per_m2": 3.09, "asymmetry": 0.2, "isotope": "69Ga", "quadrupole_coupling_size_MHz": 12.8, "highest_NQR_line_MHz": 6.44}, "Al": {"Vzz_1e21_V_per_m2": 1.22, "asymmetry": 0.69, "isotope": "27Al", "quadrupole_coupling_size_MHz": 4.33, "highest_NQR_line_MHz": 1.21}}}, "structure": {"cell": {"a": 13.36, "b": 5.373, "c": 10.696, "beta": 114.65}, "sites": [["Au", "4e", 0, 0.0885, 0.25], ["Au", "8f", 0.0917, 0.3125, 0.5745], ["Au", "8f", 0.1305, 0.1941, 0.9959], ["Au", "8f", 0.1938, 0.3805, 0.3599], ["Ga", "4e", 0, 0.5836, 0.25], ["Al", "8f", 0.2076, 0.0793, 0.8044]], "relaxed_in": "r²SCAN", "starting_structure": "a calculated one from the Alexandria database"}, "ground_state": {"method": "r²SCAN", "program": "dft", "energy_above_hull_meV_per_atom": 55, "magnetic_order": "none"}, "notes_on_the_results": {"notes": ["By Löwdin's projections in the DFT code, Au1's d orbitals hold 9.67 electrons, and dxy + dx²−y² − (dxz + dyz)/2 − dz² is −0.11, with z along the axis of Vzz; Au2's d orbitals hold 9.69 electrons, and dxy + dx²−y² − (dxz + dyz)/2 − dz² is +0.01, with z along the axis of Vzz; Au4's d orbitals hold 9.64 electrons, and dxy + dx²−y² − (dxz + dyz)/2 − dz² is −0.05, with z along the axis of Vzz. These counts move charge from anions to cations, so they compare only between sites with like neighbours, and to about 0.03 electron. A positive imbalance makes Vzz more positive, but uneven p orbitals, which aren't counted, often outweigh it.", "The gradient at Au1, Au2, Au3 and Au4 is less sure than the known error says. Those of linear gold(I) were 11 to 38% too small, and those of square-planar gold(III) up to 1.9 mm/s off, most of all where the measured one is near zero.", "At Ga and Al, a coarser mesh of k-points may change the gradient by up to a quarter, or by 0.04 × 10²¹ V/m² where it is small.", "Where the asymmetry is near 1, Vzz's sign and axis say little."]}, "run_times": {"this_property": ["r²SCAN single point with electric field gradients (20 atoms, 576 k-points): 56 s on 16 vCPUs (Intel Xeon).", "r²SCAN single point with electric field gradients on a coarser k-mesh as a check (20 atoms, 240 k-points): 85 s on 4 vCPUs (Intel Xeon).", "r²SCAN single point (20 atoms, 240 k-points): 17 s on 16 vCPUs (AMD EPYC).", "Together these used 25 vCPU-minutes."]}}